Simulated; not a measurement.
{"subject": "A step of wet etching: the Si–O bond of Si(OH)₃–OSi(OH)₃, attacked in water by F⁻, with 2 further water molecules", "context": "The cluster is a free molecule that stands for one site of SiO₂, with no lattice to hold it. The etchant is met in ammonium fluoride and buffered HF. Clusters and etchants are crossed systematically, so this needn't be a workable etch, and one step's rate isn't a film's etch rate.", "cluster_smiles": "O[Si](O)(O)[O:2][Si:1](O)(O)O", "etchant_smiles": "[F-:3]", "numbered_atoms": "1 is the centre, 2 leaves it, and 3 or an atom like it attacks. Protons on N, O, S and halogens are free to move, so the names are of the starting forms.", "total_charge": -1, "method": {"search": "A learned potential (OrbMol-v2), with a correction for the solvent that we fitted to DFT, searched at random for the complexes, intermediates and saddles, with protons passing directly or by way of the other molecules. It kept only paths on which the named etchant breaks the named bond, though a water may bind the centre too, and which leave the cluster's other bonds whole. So an attack by another of the molecules, on another bond or on a capping group may be faster. Most of that search ran on a quicker network that we taught to copy the potential, which then refined the lowest. All structures are closed shells, so no path by way of radicals, or of the solid's own electrons and holes, was searched.", "structures_and_vibrations": "B3LYP-D4 in PySCF, in a C-PCM continuum of water with SMD's radii (but at least 2 Å for metals), then converged the lowest candidates, followed each saddle downhill to both its ends by relaxations in short steps, and gave the vibrations, by differences of its forces. Its basis is def2-SVP on H to F, and def2-TZVP on heavier atoms without the main groups' f functions, with diffuse functions on N, chalcogens and halogens. Every structure, vibration and energy here is from DFT or beyond. ", "energies": "Final energies are single points by PySCF, in the def2-TZVPD basis with density fitting, in SMD's continuum of water at 25 °C, with SMD18's radii for Br and I and at least 2 Å for each metal. Elements past Kr have def2's scalar-relativistic core potentials, and there is no other relativity, no spin–orbit coupling and no counterpoise correction. The second continuum is C-PCM, with 1.2 times the van der Waals radii (1.32 Å for H, and at least 2.4 Å for metals) and no surface tensions. The values in a vacuum are on the same structures. There most ions with two or more negative charges don't bind their last electrons, which only the basis holds in. CCSD(T) is a composite estimate of its basis limit in a vacuum, with ωB97M-V's solvation energy added: Hartree–Fock in quadruple zeta, MP2's correlation extrapolated from triple and quadruple zeta (both by PySCF), and Psi4's DLPNO-CCSD(T) less its local MP2 in triple zeta, with its normal cut-offs, but for a tight one on pairs and looser ones on triples. The bases are jun-cc-pV(n+d)Z for H, B to F and Al to Cl, cc-pwCVnZ for the d block, and aug-cc-pwCVnZ less its highest diffuse shell for the heavier p block, with core potentials from Cu on. The d block's outer cores and the heavier p block's d shells are correlated, and other cores are frozen. On 14 small reactions of ours, the local approximation was 0.014 eV (0.6% of their mean size) from canonical CCSD(T) on average, and at most 0.04 eV (3%), and bound every complex a little too weakly.", "charges_and_bond_orders": "Charges, Wiberg's bond orders (both in intrinsic atomic orbitals) and frontier levels are ωB97M-V's in SMD. Atoms are numbered by their lines in that point's own structure, and angles are in degrees.", "free_energies": "A free energy adds to each method's energy the zero-point and thermal terms of a rigid rotor and harmonic oscillator, with Grimme's free-rotor entropy for soft modes, at 1 mol/L. Each state is the lowest arrangement that was found for it, with no symmetry number or entropy of conformers, so values are for one bond. Changes of conformer and of hydrogen bonds, the moves of protons away from an intermediate's centre or within the reactants' and products' complexes, and a metal's uptake of water are all taken to be fast.", "barriers_and_rates": "The barrier is the largest rise in free energy along the path, from the separate reactants, their complex, or any intermediate that is reached before that rise's top. B3LYP-D4, with estimated thermal terms, judges which minima off the path are so reached. But where such a minimum seemed deep enough to raise the barrier, and its way in lay within about 30 kJ/mol of that top, ωB97M-V at 25 °C settles it for all methods. Every method's barrier is along the path that is lowest by ωB97M-V, which needn't be its own lowest. Rates are Eyring's, with no tunnelling or recrossing. The continuum is that of pure water at 25 °C at every temperature, which is a rough stand-in for a hot or concentrated bath, and its own entropy is counted in the energy. Bringing molecules together costs a gas's entropy here, so a barrier from the separate reactants probably grows too fast with temperature, by roughly 15 kJ/mol in 100 K, and these rates give no reliable activation energy."}, "known_errors": "These calculations missed their check against measurements, in every method. On 31 measured rates of molecules in water, ωB97M-V's barriers are 13 kJ/mol (17%) off on average, which is over a hundredfold in rate. It orders 49 of 53 clearly different pairs of molecules' rates rightly, but its differences are about as far off as the measured ones are large. Against 19 etch rates of Si, Ge and their compounds, each taken as one site's barrier, it's 27 kJ/mol (30%) off, and orders only 16 of 21 clear pairs rightly, so it doesn't predict selectivities. Its 22 activation energies are 30 kJ/mol (51%) too low on average. No molecule tested an oxidation, fluoride's attack on Si, or any bond of Si or Ge but Si–O, and nothing tested HfO₂, ZrO₂, a low-k film or any III–V compound but AlN. For Si–O bonds, ωB97M-V's barriers are 13 kJ/mol (19%) too high on average for four methylsiloxanes with H₃O⁺ and OH⁻, but 30 (30%) too low against six etch rates of silica. In our own tests, three new searches in place of the one, with an earlier and less thorough way of following them up, moved 102 barriers by 4 kJ/mol (6%) on average, 13 of them by over 10, and by at most 26. Converging and vibrating the structures again in a triple-zeta basis on every atom moved 21 smaller cases' barriers by 1.2 kJ/mol (1.4%) on average, and by at most 4. The forces leave out the grid's response. Adding it, on a finer grid, moved 34 structures' free energies by 0.3 kJ/mol on average (0.4% of a typical barrier), and by at most 3.", "separate_reactants": {"about": "The zero of every level is the cluster alone at 1 mol/L, and the etchant together with its waters at 1 mol/L, each in the continuum.", "cluster": {"centre": "Si6", "centre's_charge": 1.98, "centre's_neighbours": [{"atoms": "Si6–O5", "group": "O(Si), which leaves", "length_ang": 1.624, "bond_order": 0.7, "charge": -1.03, "hydrogen_bonds_accepted": 0}, {"atoms": "Si6–O7", "group": "OH", "length_ang": 1.631, "bond_order": 0.75, "charge": -0.92, "hydrogen_bonds_accepted": 0, "angle_from_the_leaving_atom": 113}, {"atoms": "Si6–O8", "group": "OH", "length_ang": 1.633, "bond_order": 0.75, "charge": -0.92, "hydrogen_bonds_accepted": 0, "angle_from_the_leaving_atom": 106}, {"atoms": "Si6–O9", "group": "OH", "length_ang": 1.634, "bond_order": 0.76, "charge": -0.92, "hydrogen_bonds_accepted": 0, "angle_from_the_leaving_atom": 110}], "highest_filled_eV": -11.518, "lowest_empty_eV": 0.468}, "etchant_with_its_waters": {"molecules": "F⁻ + 2 H₂O", "highest_filled_eV": -10.877, "imaginary_modes_counted_as_real_per_cm": ["32i"]}}, "mechanism": "associative: the centre takes a new group, and the bond breaks afterwards", "lowest_path_found": [{"point": "the reactants' complex", "molecules": "Si₂H₆O₇ + F⁻ + 2 H₂O", "free_energy_at_25_C_kJ_per_mol": {"ωB97M-V": -20.3, "PBE0-D3(BJ)": -27.8, "r²SCAN-D4": -32.4, "LC-ωPBE-D3(BJ)": -15.9, "CCSD(T)": -17.6, "ωB97M-V in C-PCM": -26.8}, "energy_without_thermal_terms_by_ωB97M-V_kJ_per_mol": -93.9, "centre": "Si6", "centre's_charge": 1.95, "centre's_neighbours": [{"atoms": "Si6–O5", "group": "O(Si), which leaves", "length_ang": 1.633, "bond_order": 0.7, "charge": -1.03, "hydrogen_bonds_accepted": 0}, {"atoms": "Si6–O7", "group": "OH", "length_ang": 1.627, "bond_order": 0.78, "charge": -0.96, "hydrogen_bonds_accepted": 0, "angle_from_the_leaving_atom": 109}, {"atoms": "Si6–O8", "group": "OH", "length_ang": 1.632, "bond_order": 0.76, "charge": -0.94, "hydrogen_bonds_accepted": 0, "angle_from_the_leaving_atom": 110}, {"atoms": "Si6–O9", "group": "OH", "length_ang": 1.638, "bond_order": 0.74, "charge": -0.92, "hydrogen_bonds_accepted": 0, "angle_from_the_leaving_atom": 111}]}, {"point": "saddle 1", "what": "Between the two ends of its descents, Si6–F10 forms.", "unstable_mode_per_cm": "140i", "that_mode_mostly_changes": ["Si6–F10"], "free_energy_at_25_C_kJ_per_mol": {"ωB97M-V": 12.2, "PBE0-D3(BJ)": 16.9, "r²SCAN-D4": 7.4, "LC-ωPBE-D3(BJ)": 21.6, "CCSD(T)": 16.0, "ωB97M-V in C-PCM": 13.5}, "energy_without_thermal_terms_by_ωB97M-V_kJ_per_mol": -63.1, "centre": "Si6", "centre's_charge": 1.91, "centre's_neighbours": [{"atoms": "Si6–O5", "group": "O(Si), which leaves", "length_ang": 1.648, "bond_order": 0.67, "charge": -1.03, "hydrogen_bonds_accepted": 0}, {"atoms": "Si6–O7", "group": "OH", "length_ang": 1.694, "bond_order": 0.64, "charge": -0.95, "hydrogen_bonds_accepted": 0, "angle_from_the_leaving_atom": 95}, {"atoms": "Si6–O8", "group": "OH", "length_ang": 1.663, "bond_order": 0.72, "charge": -0.92, "hydrogen_bonds_accepted": 0, "angle_from_the_leaving_atom": 118}, {"atoms": "Si6–O9", "group": "OH", "length_ang": 1.664, "bond_order": 0.72, "charge": -0.93, "hydrogen_bonds_accepted": 0, "angle_from_the_leaving_atom": 119}, {"atoms": "Si6–F10", "group": "F", "length_ang": 2.061, "bond_order": 0.28, "charge": -0.65, "hydrogen_bonds_accepted": 2, "angle_from_the_leaving_atom": 86}]}, {"point": "intermediate 1", "what": "an adduct", "molecules": "Si₂H₆O₇F⁻ + 2 H₂O", "free_energy_at_25_C_kJ_per_mol": {"ωB97M-V": -6.8, "PBE0-D3(BJ)": -2.3, "r²SCAN-D4": -10.1, "LC-ωPBE-D3(BJ)": 3.0, "CCSD(T)": -7.4, "ωB97M-V in C-PCM": -15.8}, "energy_without_thermal_terms_by_ωB97M-V_kJ_per_mol": -87.0, "centre": "Si6", "centre's_charge": 1.91, "centre's_neighbours": [{"atoms": "Si6–O5", "group": "O(Si), which leaves", "length_ang": 1.714, "bond_order": 0.56, "charge": -1.05, "hydrogen_bonds_accepted": 0}, {"atoms": "Si6–O7", "group": "OH", "length_ang": 1.691, "bond_order": 0.67, "charge": -0.9, "hydrogen_bonds_accepted": 1, "angle_from_the_leaving_atom": 92}, {"atoms": "Si6–O8", "group": "OH", "length_ang": 1.692, "bond_order": 0.67, "charge": -0.89, "hydrogen_bonds_accepted": 1, "angle_from_the_leaving_atom": 90}, {"atoms": "Si6–O9", "group": "OH", "length_ang": 1.692, "bond_order": 0.67, "charge": -0.89, "hydrogen_bonds_accepted": 1, "angle_from_the_leaving_atom": 90}, {"atoms": "Si6–F10", "group": "F", "length_ang": 1.755, "bond_order": 0.47, "charge": -0.67, "hydrogen_bonds_accepted": 0, "angle_from_the_leaving_atom": 178}]}, {"point": "saddle 2", "what": "Between the two ends of its descents, Si6–O5 breaks.", "unstable_mode_per_cm": "84i", "that_mode_mostly_changes": ["O5–Si6"], "free_energy_at_25_C_kJ_per_mol": {"ωB97M-V": 35.2, "PBE0-D3(BJ)": 38.2, "r²SCAN-D4": 28.0, "LC-ωPBE-D3(BJ)": 48.2, "CCSD(T)": 36.3, "ωB97M-V in C-PCM": 29.3}, "energy_without_thermal_terms_by_ωB97M-V_kJ_per_mol": -41.5, "centre": "Si6", "centre's_charge": 1.95, "centre's_neighbours": [{"atoms": "Si6–O5", "group": "O(Si), which leaves", "length_ang": 2.411, "bond_order": 0.18, "charge": -1.08, "hydrogen_bonds_accepted": 1}, {"atoms": "Si6–O7", "group": "OH", "length_ang": 1.649, "bond_order": 0.73, "charge": -0.93, "hydrogen_bonds_accepted": 0, "angle_from_the_leaving_atom": 76}, {"atoms": "Si6–O8", "group": "OH", "length_ang": 1.635, "bond_order": 0.76, "charge": -0.93, "hydrogen_bonds_accepted": 0, "angle_from_the_leaving_atom": 85}, {"atoms": "Si6–O9", "group": "OH", "length_ang": 1.636, "bond_order": 0.76, "charge": -0.93, "hydrogen_bonds_accepted": 0, "angle_from_the_leaving_atom": 87}, {"atoms": "Si6–F10", "group": "F", "length_ang": 1.643, "bond_order": 0.56, "charge": -0.63, "hydrogen_bonds_accepted": 0, "angle_from_the_leaving_atom": 173}]}, {"point": "the products' complex", "molecules": "SiH₄O₄ + SiH₂O₃F⁻ + 2 H₂O", "free_energy_at_25_C_kJ_per_mol": {"ωB97M-V": 11.4, "PBE0-D3(BJ)": 4.4, "r²SCAN-D4": -2.2, "LC-ωPBE-D3(BJ)": 20.4, "CCSD(T)": 10.0, "ωB97M-V in C-PCM": 6.7}, "energy_without_thermal_terms_by_ωB97M-V_kJ_per_mol": -63.1, "centre": "Si6", "centre's_charge": 1.93, "centre's_neighbours": [{"atoms": "Si6–O5", "group": "OH(Si), which leaves", "length_ang": 3.613, "bond_order": 0, "charge": -0.97, "hydrogen_bonds_accepted": 0}, {"atoms": "Si6–O7", "group": "O", "length_ang": 1.584, "bond_order": 0.95, "charge": -1.08, "hydrogen_bonds_accepted": 2}, {"atoms": "Si6–O8", "group": "OH", "length_ang": 1.647, "bond_order": 0.73, "charge": -0.95, "hydrogen_bonds_accepted": 0}, {"atoms": "Si6–O9", "group": "OH", "length_ang": 1.642, "bond_order": 0.74, "charge": -0.95, "hydrogen_bonds_accepted": 0}, {"atoms": "Si6–F10", "group": "F", "length_ang": 1.629, "bond_order": 0.58, "charge": -0.61, "hydrogen_bonds_accepted": 0}]}], "barrier": {"at_25_C_kJ_per_mol": {"ωB97M-V": 55.5, "PBE0-D3(BJ)": 65.9, "r²SCAN-D4": 60.4, "LC-ωPBE-D3(BJ)": 64.1, "CCSD(T)": 54.0, "ωB97M-V in C-PCM": 56.2}, "range_over_the_methods_kJ_per_mol": 11.9, "that_range_as_percent_of_ωB97M-V's_barrier": 21, "by_ωB97M-V_it_runs": "from the reactants' complex to saddle 2", "its_parts_by_ωB97M-V_kJ_per_mol": {"energy_in_a_vacuum": 50.6, "the_continuum": 1.8, "zero_point_energy": 1.3, "thermal_enthalpy": -1.2, "minus_T_times_entropy": 3.0}, "the_same_rise_by_the_structures'_B3LYP-D4_kJ_per_mol": 74.1}, "rates": [{"celsius": 25, "barrier_by_ωB97M-V_kJ_per_mol": 55.5, "log10_of_the_rate_per_second_with_1_mol_per_L_of_etchant": {"ωB97M-V": 3.1, "PBE0-D3(BJ)": 1.2, "r²SCAN-D4": 2.2, "LC-ωPBE-D3(BJ)": 1.6, "CCSD(T)": 3.3, "ωB97M-V in C-PCM": 3.0}, "log10_of_the_dilute_rate_constant_from_the_separate_reactants_by_ωB97M-V_L_per_mol_s": 6.6}, {"celsius": 80, "barrier_by_ωB97M-V_kJ_per_mol": 55.8, "log10_of_the_rate_per_second_with_1_mol_per_L_of_etchant": {"ωB97M-V": 4.6, "PBE0-D3(BJ)": 3.1, "r²SCAN-D4": 3.9, "LC-ωPBE-D3(BJ)": 3.3, "CCSD(T)": 4.8, "ωB97M-V in C-PCM": 4.5}}], "net_reaction": {"about": "That bond's reaction with the neutral reagent, between separate molecules in the continuum with no explicit water, each at 1 mol/L but for water, which is pure. Against eight measured equilibria, ωB97M-V's net reactions are 28 kJ/mol (109%) too favourable for the four in which HF replaces a borate's OH, and 6 (47%) off on average for the rest. Against the NBS tables (Wagman et al., J. Phys. Chem. Ref. Data 11, Suppl. 2, 1982), ωB97M-V in SMD hydrates a lone HF 14 kJ/mol (43%) too weakly, and a water 4 kJ/mol (16%) too strongly, which by itself makes the side with HF too high.", "smiles": "F + O[Si](O)(O)O[Si](O)(O)O >> O[Si](O)(O)F + O[Si](O)(O)O", "free_energy_at_25_C_kJ_per_mol": {"ωB97M-V": -34.1, "PBE0-D3(BJ)": -32.7, "r²SCAN-D4": -37.0, "LC-ωPBE-D3(BJ)": -31.2, "CCSD(T)": -33.4, "ωB97M-V in C-PCM": -30.8}, "energy_without_thermal_terms_by_ωB97M-V_kJ_per_mol": -21.6}, "starts_in_the_search": 10530, "series": ["Si–OSi(OH)₃, with OH or F on the centre, in which what changes is the number of F groups on the centre", "Si(OH)–OSi(OH)₃, with OH or OSi(OH)₃ on the centre, in which what changes is the number of OSi(OH)₃ groups on the centre", "Si(OH)₃ bound to another Si through O, in which what changes is the group that leaves", "Si(OH)₃ bound to a glass's dopant through O, in which what changes is the group that leaves", "Si–OSi(OH)₃, with OH or CH₃ on the centre, in which what changes is the number of CH₃ groups on the centre", "M(OH)₃–OM(OH)₃, in which what changes is the element M", "M(OH)₃–OSi(OH)₃, in which what changes is the element M", "Si(OH)₃–OSi(OH)₃ with each etchant"], "structures_ang": {"the separate cluster": ["O -1.557 0.473 2.389", "Si -0.546 -0.387 1.442", "O -1.241 -1.705 0.764", "O 0.661 -0.760 2.476", "O -0.027 0.503 0.187", "Si 0.542 0.548 -1.333", "O -0.601 0.223 -2.450", "O 1.672 -0.627 -1.416", "O 1.112 2.045 -1.658", "H -2.380 0.815 2.008", "H -1.608 -2.391 1.341", "H 1.400 -1.299 2.157", "H -1.300 0.872 -2.620", "H 2.145 -0.771 -2.250", "H 1.728 2.463 -1.038"], "the reactants' complex": ["O -1.529 -0.805 1.708", "Si 0.094 -0.976 1.740", "O 0.654 -2.182 0.803", "O 0.409 -1.330 3.308", "O 0.805 0.428 1.303", "Si 1.106 1.579 0.183", "O 1.876 0.910 -1.085", "O -0.282 2.345 -0.204", "O 2.037 2.774 0.804", "F 1.154 -1.476 -1.587", "O -2.259 0.519 -0.544", "O -1.245 -1.040 -2.462", "H -1.907 -0.342 0.918", "H 0.869 -1.956 -0.155", "H 1.285 -1.680 3.528", "H 1.628 -0.037 -1.326", "H -1.074 1.771 -0.357", "H 2.979 2.595 0.942", "H -1.952 -0.049 -1.307", "H -3.179 0.760 -0.729", "H -1.163 -0.588 -3.315", "H -0.307 -1.216 -2.165"], "saddle 1": ["O -2.004 -1.056 -1.413", "Si -1.775 0.369 -0.663", "O -3.304 0.939 -0.489", "O -0.898 1.446 -1.541", "O -1.034 0.155 0.765", "Si 0.264 0.515 1.716", "O -0.497 0.081 3.167", "O 1.502 -0.592 1.809", "O 0.544 2.108 2.108", "F 1.210 1.066 -0.030", "O 0.151 -2.646 -1.481", "O 2.114 -0.774 -1.707", "H -1.226 -1.679 -1.441", "H -3.413 1.854 -0.192", "H 0.013 1.513 -1.169", "H 0.059 0.164 3.953", "H 2.153 -0.517 1.098", "H 1.031 2.581 1.417", "H 0.288 -3.087 -0.629", "H 0.901 -2.000 -1.561", "H 1.800 -0.044 -1.119", "H 2.121 -0.398 -2.600"], "intermediate 1": ["O 1.516 -1.208 -2.195", "Si 1.547 -0.376 -0.780", "O 2.090 -1.351 0.441", "O 2.600 0.862 -1.013", "O 0.086 0.165 -0.400", "Si -1.138 0.123 0.800", "O -0.248 -0.936 1.772", "O -0.970 1.792 1.027", "O -2.222 -0.513 -0.332", "F -2.420 0.115 1.998", "O 1.577 2.816 0.641", "O -1.082 -2.143 -2.271", "H 0.632 -1.625 -2.353", "H 1.401 -1.413 1.140", "H 2.390 1.629 -0.424", "H -0.682 -1.181 2.601", "H -1.549 2.156 1.713", "H -3.101 -0.704 0.026", "H 0.667 2.466 0.808", "H 1.988 2.869 1.517", "H -1.525 -1.551 -1.614", "H -1.556 -1.993 -3.103"], "saddle 2": ["O 1.190 -2.282 -1.835", "Si 0.471 -1.587 -0.513", "O 1.138 -2.269 0.858", "O -1.095 -2.075 -0.661", "O 0.662 -0.021 -0.363", "Si 0.754 1.294 1.656", "O 1.699 2.137 0.598", "O -0.873 1.380 1.516", "O 1.384 -0.033 2.375", "F 0.914 2.327 2.924", "O -0.686 1.415 -2.121", "O -2.505 0.267 -0.465", "H 2.154 -2.216 -1.893", "H 0.944 -3.190 1.085", "H -1.749 -1.344 -0.566", "H 1.762 1.635 -0.233", "H -1.351 0.908 0.802", "H 1.338 -0.894 1.902", "H -0.532 2.351 -1.925", "H -0.101 0.910 -1.476", "H -2.072 0.784 -1.190", "H -3.445 0.501 -0.474"], "the products' complex": ["O -0.004 -1.962 -1.574", "Si -1.473 -1.330 -1.255", "O -1.787 -1.342 0.375", "O -2.504 -2.313 -2.061", "O -1.647 0.214 -1.712", "Si -0.224 1.979 1.101", "O 0.033 1.659 -0.429", "O -1.308 0.965 1.815", "O 1.127 2.104 2.027", "F -0.892 3.449 1.316", "O 1.876 -0.107 -0.974", "O 2.889 0.059 1.574", "H 0.768 -1.363 -1.394", "H -1.591 -2.148 0.878", "H -3.455 -2.203 -1.913", "H -1.019 0.867 -1.229", "H -1.512 0.131 1.334", "H 1.786 1.370 1.934", "H 1.220 0.647 -0.808", "H 2.446 0.183 -1.702", "H 2.651 -0.747 2.057", "H 2.621 -0.112 0.638"]}, "run_times": ["search by a learned potential (OrbMol-v2) plus a model of solvation, 2 runs (15 to 22 atoms): 152 to 1,009 s each on 16 vCPUs (AMD EPYC).", "convergence of saddles, with the descents to their ends, by B3LYP-D4 in C-PCM water, in PySCF, 2 runs (22 atoms): 389 to 613 s each on 8 vCPUs (AMD EPYC, Intel Xeon).", "relaxation of the lowest candidates by B3LYP-D4 in C-PCM water, in PySCF, 4 runs (15 to 22 atoms): 308 to 358 s each on 8 vCPUs (AMD EPYC, Intel Xeon).", "vibrations by B3LYP-D4 in C-PCM water, in PySCF, 6 runs (15 to 22 atoms): 172 to 627 s each on 16 vCPUs (AMD EPYC, Intel Xeon).", "search by a learned potential (OrbMol-v2) plus a model of solvation, 4 runs (2 to 9 atoms): 11 to 398 s each on 4 vCPUs (AMD EPYC).", "relaxation of the lowest candidates by B3LYP-D4 in C-PCM water, in PySCF, 4 runs (2 to 9 atoms): 12 to 65 s each on 4 vCPUs (AMD EPYC, Intel Xeon).", "vibrations by B3LYP-D4 in C-PCM water, in PySCF, 4 runs (2 to 9 atoms): 7 to 67 s each on 4 vCPUs (AMD EPYC).", "def2-TZVPD single points in PySCF, in four functionals in SMD water, and in ωB97M-V also in C-PCM and a vacuum, 10 runs (2 to 22 atoms): 11 to 784 s each on 4 vCPUs (AMD EPYC, Intel Xeon)."]}